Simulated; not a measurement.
{"formula": "Ba(AsF6)F", "space_group": "P-1", "property": "quasiparticle band gap", "method": {"name": "G₀W₀ from r²SCAN, without phonons or spin–orbit coupling, but for the values that name the coupling", "program": "dft", "known_error": "In our tests on 11 crystals to which it gave over 7 eV, G₀W₀ from r²SCAN missed the measured band gap by 0.45 eV on average and by up to 0.9, and was too wide in all five oxides and too narrow in three of four fluorides."}, "notes": ["For the gap with spin–orbit coupling, each band edge is moved as the coupling moves it in r²SCAN.", "Excitons absorb light below this gap: in our calculations on halides by 0.1 eV in a network with a narrow gap, as in PbI₂, and by 0.5 to 2.3 eV where the gap is wide or the complexes are separate, as in NaCl, LiF and Cs₂TiBr₆.", "The DFT code gives the quasiparticle levels, and our own scripts extrapolate them in plane waves and k-points and interpolate them onto a denser mesh of k-points.", "Coordinates of k are in the reciprocal axes of the conventional cell."], "caution": "Some of these results are doubtful; see the notes after them.", "values": {"band_gap_eV": 8.96, "gap_type": "direct, or nearly so", "valence_top_at": "Γ", "conduction_bottom_at": "Γ", "least_direct_gap_eV": 8.96, "numerical_error_eV": 0.09, "quasiparticle_weight_at_valence_top": 0.8, "quasiparticle_weight_at_conduction_bottom": 0.87, "gap_between_the_same_states_in_r²SCAN_eV": 4.96, "gap_between_the_same_states_with_bare_exchange_eV": 16.9, "band_gap_with_spin_orbit_eV": 8.95, "least_direct_gap_with_spin_orbit_eV": 8.95}, "structure": {"cell": {"a": 4.75, "b": 7.469, "c": 7.633, "alpha": 106.83, "beta": 102.17, "gamma": 90.23}, "sites": [["Ba", "2i", 0.1691, 0.3368, 0.2783], ["As", "2i", 0.3543, 0.1872, 0.7902], ["F", "2i", 0.0882, 0.0642, 0.846], ["F", "2i", 0.1305, 0.1816, 0.5783], ["F", "2i", 0.212, 0.3956, 0.9007], ["F", "2i", 0.2851, 0.5809, 0.5994], ["F", "2i", 0.3776, 0.6884, 0.2565], ["F", "2i", 0.4258, 0.7995, 0.9905], ["F", "2i", 0.4899, 0.977, 0.6895]], "relaxed_in": "r²SCAN", "starting_structure": "a guess, made by putting other elements into another crystal's structure, and relaxing or resizing it with learned potentials"}, "ground_state": {"method": "r²SCAN", "program": "dft", "energy_above_hull_meV_per_atom": 0, "band_gap_eV": 4.96, "magnetic_order": "none"}, "notes_on_the_results": {"notes": ["Other k-points, in another valley or along a flat band, lie so near an edge in energy that whether the gap is direct is too close to tell. Taken at face value, the valence band is about as high at the zone-boundary point k = (0, 0, 0.5) as at Γ.", "On 32 k-points, with the screening and the empty bands cut off at 100 eV, G₀W₀'s gap is an unconverged 8.83 eV. Extrapolating the mesh, from 12 and 32 points, changes that by −0.01 eV. Extrapolating the basis, by runs with harder PAW files and cutoffs of up to 260 eV on a coarser mesh, and by a remainder that is fitted to higher cutoffs in small cells, changes it by +0.14 eV. The numerical error is about ±0.09 eV, mostly from the basis.", "Leaving out phonons usually makes so wide a gap wider than the real one, but G₀W₀ itself can fall short here, and the two errors then partly cancel: against measured gaps with the phonons' narrowing removed, G₀W₀ from r²SCAN was 0.3 eV too narrow in MgO and 0.9 in LiF.", "Spin–orbit coupling changes r²SCAN's gap by under 0.02 eV."]}, "run_times": {"this_property": ["G₀W₀@r²SCAN quasiparticle energies with their ground state, 4 runs (18 atoms): from 16 s (2 k-points, 648 bands, 100 eV screening cutoff) to 95 s (2 k-points, 1,290 bands, 165 eV screening cutoff) on 4 vCPUs (Intel Xeon), summing to 3.7 min.", "G₀W₀@r²SCAN quasiparticle energies with their ground state, 2 runs (18 atoms): 41 s (2 k-points, 2,480 bands, 260 eV screening cutoff) and 69 s (32 k-points, 648 bands, 100 eV screening cutoff) on 16 vCPUs (Intel Xeon).", "r²SCAN single point with band energies (18 atoms, 45 k-points, bands at 16 k-points): 22 s on 4 vCPUs (Intel Xeon).", "r²SCAN+SOC single point with band energies (18 atoms, 45 k-points, with a search for the band edges over many further k-points): 26 s on 16 vCPUs (Intel Xeon).", "Together these used 53 vCPU-minutes."]}}